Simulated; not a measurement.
{"series": "α-In₂Se₃ (fourfold side down) on one layer, parallel, on a common lattice", "what_changes": "the lower layer", "about": "These values are gathered from the members' own records, and the series may have further members that aren't given here. A pair of members is compared in the methods that have both. The methods disagree on it if two put it in opposite orders, each by more than any stated margin, and it's otherwise too close to tell if one is within that margin. Signs are counted likewise. A percentage is null where the mean size is within the margin. Agreement between methods doesn't show that they're right.", "quantities": [{"quantity": "the barrier to sliding out of the lower hollow, in meV per cell"}, {"quantity": "the binding energy, in meV/Å²"}, {"quantity": "the spacing in the lower hollow, in Å", "methods_and_checks": ["Plane-wave PAW DFT in VASP, for free-standing layers with static nuclei, each in its method's own structure. Any values in HSE06 or the RPA are instead single points on the r²SCAN+rVV10 structures. Each layer's type of structure is assumed, and it may never have been made in that form. r²SCAN+rVV10's steps are 10% off measured ones in bilayers and 20% in thicker stacks, for BN and dichalcogenides. It puts MoS₂'s above those of WS₂, MoSe₂ and WSe₂, where the one study of all four puts it lowest. Barriers, binding energies and gaps weren't checked against measurements, and the one wall's width that was is 51% too large. "], "members": [{"member": "α-In₂Se₃ (fourfold side down)", "note": "In r²SCAN+rVV10, rev-vdW-DF2, rev-vdW-DF2 with spin–orbit coupling, optB86b-vdW and LDA a gap is under 0.15 eV, or closed. So small a gap is rough, since the k-mesh and the smearing can move it by a few hundredths of an eV or more. Its own record lists a doubt.", "r²SCAN+rVV10": 3.07, "LDA": 2.758}, {"member": "α-In₂Se₃ (fourfold side up)", "r²SCAN+rVV10": 3.1, "LDA": 2.808}], "agreement": {"margin": 0.005, "all methods": {"on_each_member's_sign": {"agree": 2, "disagree": 0}, "on_each_pair's_order": {"agree": 1, "disagree": 0}}, "LDA against r²SCAN+rVV10": {"on_each_member's_sign": {"agree": 2, "disagree": 0}, "on_each_pair's_order": {"agree": 1, "disagree": 0}, "mean_difference": -0.302, "mean_absolute_difference_as_percent_of_the_mean_size": 9.8, "mean_absolute_difference_in_changes_between_members_as_percent_of_their_mean_size": 66.7}}}, {"quantity": "the gap in the hollow that is lower in r²SCAN+rVV10, in eV", "methods_and_checks": ["Plane-wave PAW DFT in VASP, for free-standing layers with static nuclei, each in its method's own structure. Any values in HSE06 or the RPA are instead single points on the r²SCAN+rVV10 structures. Each layer's type of structure is assumed, and it may never have been made in that form. r²SCAN+rVV10's steps are 10% off measured ones in bilayers and 20% in thicker stacks, for BN and dichalcogenides. It puts MoS₂'s above those of WS₂, MoSe₂ and WSe₂, where the one study of all four puts it lowest. Barriers, binding energies and gaps weren't checked against measurements, and the one wall's width that was is 51% too large. "], "members": [{"member": "α-In₂Se₃ (fourfold side down)", "note": "In r²SCAN+rVV10, rev-vdW-DF2, rev-vdW-DF2 with spin–orbit coupling, optB86b-vdW and LDA a gap is under 0.15 eV, or closed. So small a gap is rough, since the k-mesh and the smearing can move it by a few hundredths of an eV or more. Its own record lists a doubt.", "r²SCAN+rVV10": -0.031, "HSE06": 0.21}, {"member": "α-In₂Se₃ (fourfold side up)", "r²SCAN+rVV10": 0.916, "LDA": 0.459, "HSE06": 1.272}], "agreement": {"margin": 0.02, "all methods": {"on_each_member's_sign": {"agree": 1, "disagree": 1}, "on_each_pair's_order": {"agree": 1, "disagree": 0}}, "HSE06 against r²SCAN+rVV10": {"on_each_member's_sign": {"agree": 1, "disagree": 1}, "on_each_pair's_order": {"agree": 1, "disagree": 0}, "mean_difference": 0.298, "mean_absolute_difference_as_percent_of_the_mean_size": 63.0, "mean_absolute_difference_in_changes_between_members_as_percent_of_their_mean_size": 12.1}}}]}